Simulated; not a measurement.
{"film": "Mo", "face": "Mo(111)", "precursor": "Mo(CO)6", "co_reactants": ["HCOOH"], "about": "A calculated cycle of thermal atomic layer deposition (ALD), in growth on one face of the film itself, so it says nothing of nucleation on another material. Its values are calculated, and use a measurement only where they say so. The precursor and the process may never have been tried, and volatility wasn't calculated. * marks an adsorbed species, (g) a gas and (s) a solid. Formulas show which atoms are joined, and no multiple bonds.", "caveat": "In rev-vdW-DF2's tests of this slab with Cl, CO and an adatom, a finer k-mesh than the energies' moved an energy of adsorption by up to 0.03 eV (1.5%), a wider cell (where the site was the same) by 0.010 eV (0.6%), and more held layers by 0.06 eV (3.7%), where the percentages are of those energies' mean size.", "series": ["Thermal ALD on Mo(111) with HCOOH, in which the metal's precursor changes", "Thermal ALD on Mo(111) from Mo(CO)6, in which the co-reactant changes", "Thermal ALD from Mo(CO)6 and HCOOH, in which the film or its face changes"], "conditions": "Mo(CO)6 at 10 Pa for 2 s, then HCOOH at 100 Pa for 10 s, each followed by 5 s in vacuum.", "method": {"slab": "The slab was cut from the crystal at rev-vdW-DF2's lattice (a = 3.149 Å), and is 9.7 Å thick, with its lowest 50% of atoms held. In rev-vdW-DF2 its surface energy is 8% above that of the lowest face that was tried, (110).", "dft": "Plane-wave PAW DFT in our DFT code. Each adsorbed fragment and each step was calculated alone on a slab about 11 to 14 Å wide. Learned potentials proposed poses and paths, and rev-vdW-DF2 gave the structures and the adsorbates' harmonic vibrations. r²SCAN+rVV10, optB88-vdW and RPBE are single points on those. optB88-vdW is close kin to rev-vdW-DF2, so their agreement shows little. RPBE has no dispersion, and can leave a molecule unbound on those structures, which acts as a false barrier to its landing, so its kinetics means little for bulky precursors.", "network": "The steps were listed by rule: the loss of each ligand, the scissions of small fragments, chosen transfers of H and of ligands, and the ways to volatile products. A step outside that list may be faster. A metal complex or silane that any of our cycles doses is taken only in the pose in which it lands, even where a step makes it on the face. Some have a form that is lower by 0.2 to about 2 eV, so such a step can be far too slow. No step here joins C* to C2*, which can matter. ", "rates": "Harmonic transition-state theory, on the adsorbates' own modes less a saddle's lowest, with those under 50 cm⁻¹ raised to that, and ideal gases with their full entropy. There's no tunnelling, and equivalent paths count once. Diffusion and a molecule's landing in its adsorbed state are assumed to have no barrier. An atom joins or leaves a solid, with no barrier, as a bare adatom. On a flat face a lone one usually lies well above the solid, so the last ligand may leave more easily at a real step or island. A metal atom can also do so with one of the face's O, as at a kink, and in a further run with one halogen. Either can give etching, which may or may not be real. Where DFT's layers of a compound film's own elements, or of Al or Zn, gather into islands, atoms also pass straight between those and the solids, which can speed etching as well as growth, though a step's values are a lone adatom's. Other atoms first have to leave theirs.", "simulation": "Our own mean-field rate equations, with 15 sites a nm² and nothing fitted to measurements, ran from the clean face for up to 100 cycles. Residues can go on building up for thousands, so even a growth that isn't marked as still changing may later fall, or stop. By-products never return, one with a metal, Si or B but no C or H leaves no faster than its vapour pressure in that functional allows (where it isn't also a reactant, and the calculated solids and 100 Pa of O2 can make it up; RPBE's is often many powers of ten above the others', and can give false etching), and the face keeps its structure. In a cycle, residues stay on top and block the face, and a solid that their chemical potentials favour is only noted. The precursor was also run by itself, on the steps that all its cycles on this face share, and once more with its metal's carbides, nitrides, oxides and phosphides free to grow and one atomic layer of the film within reach. Any carbon of its own can also become graphite, with no barrier, in a third such run, and in no other. In those three its own O, and its N except on a nitride, are crowded as its other fragments are. No other solid has a surface of its own, so the model can miss the growth of an oxide that ends a real window. The cycles ended sooner only where they repeated exactly, or were very slow to integrate. Any others are marked as still changing if their deposit varied by over 5% plus 0.005 atoms a nm² in the last 30, unless they swing. A swing's mean can depend on the time steps. Bare foreign adatoms that are under 1e-20 a site name no solid, unless the face also holds islands of them, or bare carbon chains.", "crowding": "A fragment's binding weakens as in DFT's layers of it, or of one with the same two or more atoms other than H, and steeply beyond the densest, which a small cell can make too sharp for a large ligand. Any other, and NH3, is raised by the layer's spreading pressure times its van der Waals footprint, and if it's volatile by at most its binding. Any attraction in DFT's layers is left out, unless single atoms gather into islands. A gas with a calculated vapour pressure counts as volatile above 1e-4 Pa, a sharp switch that can itself start or stop the growth. Only this cycle's own layers lend their curves, so another cycle on this face may crowd the same fragment differently. A molecule that may lie on top of the layer takes almost no room, so one that evaporates slowly can pile up past a layer. A metal complex's saddle is raised as its reactants are, and any other by the mean of its two sides. There are no hydrogen bonds between unlike species, so NH3 and H2O are hindered too much. In 5678 of our rev-vdW-DF2 calculations of a fragment or a saddle in a layer of another, made after this rule was chosen, the mean rise was 0.52 eV, and 0.80 eV by this rule, whose mean error was 0.50 eV (77% of the rises' mean size). 40% of those layers were of O, CO, Cl or F, and 75% on pure metals. A full layer can jam, since a step's products need their whole size in it, which can give a false lack of growth. Growth can be very sensitive to those sizes: making one residue 7% smaller cut one cycle's a hundredfold, and giving fragments that differ only in H their own sizes, in place of one, moved some onsets by over 200 K, in several functionals alike. The model also assumes that H crowds only H, that bare metal atoms crowd only each other, that a co-reactant's own O, N, halogen, Si, B, Al or Zn species crowd only each other (but for O beside a halide or oxide precursor), and that all the rest crowd each other. In DFT's layers those groups do crowd each other. The assumption stands in for a real layer's defects and for reactions on top of it, so the groups' amounts can add up to more than a real face holds. One further run has a single group."}, "checks_against_measurements": ["This model missed our pass mark against published processes (70% of each outcome right, and temperatures within 50 K, better than guessing their median and 75% in order). So did an earlier version, whose cases guided its changes. It ran at its own doses, on flat faces, and is fitted to no case, but wasn't built blind to any. Growth counted, self-limited or not, at any temperature that the paper tried, unless one foreign solid stayed favoured. The figures are rev-vdW-DF2's. Its new cases are too few for a pass. Of 6 processes that grew the metal, it grew it in 3, but all of those are just old cases with one more dose. In 6 that grew an oxide or a nitride, it grew no metal, but nothing else either. For 7 precursors, its temperatures of decomposition were a mean 219 K from the published ones (42% of the absolute temperature; +162 K with its sign), or 120 K (23%; +40 K) if their carbon can become graphite, against 85 K for guessing their median. Many of the published ones are only upper bounds, and one is disputed. On the old cases, which are no test of the changes, it grew the metal in 19 of the 24 that did (RPBE in 4, and rev-vdW-DF2 in 2 if every adsorbate crowds every other), and wrongly in 3 of the 11 that didn't. It was off by 78 K (16%; +58 K) in 18 lowest reported temperatures of growth, against 47 K for guessing, and by 267 K (50%; +255 K) in 8 of decomposition, or 126 K (24%; +37 K) with graphite, against 86 K. Temperatures outside 50 to 650 °C count as those ends, and without graphite 9 of the 15 precursors didn't decompose below 650 °C. Most of the processes that grew the metal burn the ligands of Ru, Rh or Ir, and none confirms the model's growth from a chloride, or of a silicide or an aluminide.", "The model also missed our pass mark on published processes for Co, Cu, Ni, Pt, W and four nitrides, with no silicide or aluminide among them. They were listed beforehand, but the model was then changed after runs on closely related cycles, and a few weren't calculated. In rev-vdW-DF2 it grew the metal in 13 of 15 that did (7 if every adsorbate crowds every other, and 4 in RPBE), though two of those were only a Cu precursor's own decomposition. The count stayed at 13 until more of nitrogen's steps were added, which made it 14, but that came after these results had been seen, so the gain is no test. It grew the metal in just 2 of 12 more that had been set aside as poorer tests. It grew a conducting nitride in 2 of 10 that did, and only from 450 °C. Of 28 that gave an oxide, another nitride or nothing, it wrongly grew the conductor in 11 (4 with that crowding), and nothing in 14. With O₂ or O₃ as the only co-reactant, all 12 processes of Co, Cu, Ni and W really gave oxides, but it gave the metal in 7. It was off by a mean 122 K (23% of the absolute temperature; +89 K with its sign) in 11 lowest reported temperatures of growth, most of all on the nitrides, against 79 K for guessing their median. In 11 temperatures of decomposition, many only bounds and none on Cu or Ni, it was off by 264 K (51%; +264 K), or 135 K (26%; +84 K) with graphite, against 66 K. Those figures count as 650 °C the 2 that didn't grow below that, and the 7 that didn't decompose (1 with graphite).", "Against the tabulated enthalpies of 26 whole reactions of 12 precursors (halides, carbonyls and RuO₄), for each molecule of precursor, the mean absolute error was 1.57 eV (47% of the mean size) in rev-vdW-DF2, 1.59 (47%) in r²SCAN+rVV10, 1.94 (57%) in optB88-vdW and 1.76 (52%) in RPBE. Every one was too far uphill in every method, so the methods' spread doesn't show this error. VASP repeated three of them in all but RPBE, and was a further 0.05 to 0.36 eV uphill (2% to 13% of the error). In rev-vdW-DF2, 93 differences between them of over 0.3 eV (5.1 on average) were 15% off, and 95% had the right sign. So rev-vdW-DF2 missed our pass mark (0.5 eV and 15%). For 3 that burn two precursors' ligands, the mean absolute error was 5.53 eV (8.9% of the mean size) in rev-vdW-DF2, 4.46 (7.1%) in r²SCAN+rVV10, 5.67 (9.1%) in optB88-vdW and 4.88 (7.8%) in RPBE. So rev-vdW-DF2 missed our pass mark (the same).", "Against 15 barriers of small molecules on Ru, Rh, Ir and NiAl, derived from measurements (three are those of functionals that match molecular beams, one of them RPBE), the mean absolute error was 0.41 eV (46% of the mean size) in rev-vdW-DF2, 0.50 (55%) in r²SCAN+rVV10, 0.35 (39%) in optB88-vdW and 0.16 (18%) in RPBE. On average rev-vdW-DF2 put the 7 from the gas 0.56 eV (77%) too low, the 5 splittings on the surface 0.29 eV (31%) too low and the 3 recombinations 0.28 eV (22%) too high. In rev-vdW-DF2, 29 differences between them of over 0.2 eV (0.87 on average) were 58% off, and 86% had the right sign. So rev-vdW-DF2 missed our pass mark (0.2 eV and 25%, with differences under 50% off and 85% right in sign). RPBE met it. Trends between faces are barely tested. No measured case had a halogen, a precursor or a large ligand, or was on Mo or a silicide.", "Against 9 binding energies of H, O and small molecules on Ru, Rh and Ir, derived from measurements, the mean absolute error was 0.33 eV (29% of the mean size) in rev-vdW-DF2, 0.49 (43%) in r²SCAN+rVV10, 0.33 (29%) in optB88-vdW and 0.29 (25%) in RPBE. In rev-vdW-DF2, all of them were too strong. RPBE's error is mostly that of NH₃ and two alkanes, which it binds too weakly or not at all. In rev-vdW-DF2, 7 differences between them of over 0.2 eV (0.61 on average) were 25% off, and 100% had the right sign. So rev-vdW-DF2 missed our pass mark (0.2 eV and 25%, with differences under 50% off and 85% right in sign). Trends between faces are barely tested. No measured case had a halogen, a precursor or a large ligand, or was on Mo or a compound."], "this_network": {"fragments": 41, "steps": {"with a saddle": 65, "with an estimated top": 1, "dropped, since a fragment of theirs falls apart by itself": 1}, "layers": 11}, "how_steps_are_given": "Each functional's list is the reaction energy and the barrier (electronic, in eV), and log10 of the rate constant per second at 200, 300 and 400 °C. All are for the bare face, and count from reactants that lie apart, so crowding changes them. A rate is the constant times each reactant's coverage, and a landing's is for one site at its dose's pressure. The bonds and the prefactor are rev-vdW-DF2's, and the prefactor goes with the electronic barrier at 300 °C. The lists of fastest steps rank only scissions, chosen transfers and desorption, and not additions or most other reverse steps, which may be faster.", "cycle": {"simulation": "rev-vdW-DF2's at 75 °C", "outcome": "self-limited growth, with solid MoO2 favoured", "its last cycle's balance for each Mo atom, to two figures, without traces but with side reactions, which an endless supply of gas can make huge": "Mo(CO)6(g) + 26000 HCOOH(g) → Mo(s) + 25000 CO2(g) + 750 CO(g) + 25000 H2(g) + 740 H2O(g)", "route": "One closed route along that cycle's net flows, for one unit of Mo. Others run beside it, so its net reaction needn't be the balance. On balance this route takes up no HCOOH.", "net": {"reaction": "Mo(CO)6(g) → Mo(s) + 6 CO(g)", "electronic energy, and free energy at 200, 300 and 400 °C with each gas at 1 bar, in eV": {"rev-vdW-DF2": [5.08, 1.32, 0.61, -0.1], "r²SCAN+rVV10": [5.26, 1.5, 0.79, 0.09], "optB88-vdW": [5.06, 1.31, 0.59, -0.11], "RPBE": [4.55, 0.79, 0.07, -0.63]}, "agreement": "The functionals agree on the sign at 300 °C, where they differ by up to 0.72 eV, or 140% of its mean size.", "by_other_methods": {"about": "Enthalpy at 298 K, partly from measurement. The gases and the solid's free atoms are in each method, in Gaussians, with rev-vdW-DF2's vibrations. The atoms condense by their elements' measured enthalpies of sublimation (CRC Handbook, 2000), and a compound forms from its elements in rev-vdW-DF2. It has no spin–orbit coupling, whose lowering of a heavy atom would put deposition further downhill. No rate or simulation uses it. Against the tabulated enthalpies of 12 reductions of gaseous halides and oxides by H₂, the mean absolute error was 0.46 eV (20% of the mean size) in ωB97M-V, 0.55 (23%) in ωB97M(2) and 0.35 (15%) in CCSD(T). So ωB97M-V missed our pass mark (0.5 eV and 15%). On the 26 reactions by which the slabs' methods were checked, the mean absolute error was 0.72 eV (21% of the mean size) in ωB97M-V, 0.85 (25%) in ωB97M(2) and 0.32 (9.4%) in CCSD(T). On the 3 that burn ligands, the mean absolute error was 1.68 eV (2.7% of the mean size) in ωB97M-V, 1.68 (2.7%) in ωB97M(2) and 0.32 (2.1%) in CCSD(T) (on the 1 that gave a value). No scored case had Rh or Ir.", "enthalpy_at_25_°C_eV": {"CCSD(T)": 2.57, "ωB97M-V": 2.15, "ωB97M(2)": 3.05}}}, "doses": [{"dose": "Mo(CO)6", "sum": "Mo(CO)6(g) → Mo(s) + 6 CO(g)", "steps": [{"step": "Mo(CO)6(g) → Mo(CO)6*", "rev-vdW-DF2": [-4.41, 0.0, 3.7, 3.7, 3.6], "r²SCAN+rVV10": [-5.01, 0.0, 3.7, 3.7, 3.6], "optB88-vdW": [-4.12, 0.0, 3.7, 3.7, 3.6], "RPBE": [-1.82, 0.0, 3.7, 3.7, 3.6]}, {"step": "Mo(CO)6* → Mo(CO)5* + CO*", "rev-vdW-DF2": [-1.07, 0.09, 11.8, 11.9, 12.0], "r²SCAN+rVV10": [-1.22, 0.09, 11.7, 11.9, 12.0], "optB88-vdW": [-0.95, 0.06, 12.0, 12.2, 12.2], "RPBE": [-0.67, 0.01, 12.6, 12.6, 12.7], "bonds_at_the_saddle": "Mo–C 2.49 Å", "log10_prefactor": 12.7}, {"step": "Mo(CO)5* → Mo(CO)4* + CO*", "rev-vdW-DF2": [-0.93, 0.13, 11.1, 11.4, 11.6], "r²SCAN+rVV10": [-1.0, 0.17, 10.6, 11.0, 11.3], "optB88-vdW": [-0.92, 0.07, 11.7, 11.9, 12.0], "RPBE": [-1.14, 0.0, 13.0, 13.1, 13.1], "bonds_at_the_saddle": "Mo–C 2.75 Å", "log10_prefactor": 12.5}, {"step": "Mo(CO)4* → Mo(CO)3* + CO*", "rev-vdW-DF2": [-0.21, 0.06, 12.3, 12.4, 12.5], "r²SCAN+rVV10": [-0.11, 0.07, 12.2, 12.4, 12.5], "optB88-vdW": [-0.22, 0.05, 12.4, 12.5, 12.6], "RPBE": [-0.68, 0.01, 12.9, 12.9, 12.9], "bonds_at_the_saddle": "Mo–C 2.78 Å", "log10_prefactor": 13.0}, {"step": "Mo(CO)3* → Mo(CO)2* + CO*", "rev-vdW-DF2": [-0.11, 0.19, 9.7, 9.8, 10.0], "r²SCAN+rVV10": [-0.17, 0.01, 11.6, 11.5, 11.4], "optB88-vdW": [0.08, 0.32, 8.3, 8.7, 9.0], "RPBE": [0.66, 0.96, 1.4, 3.0, 4.2], "bonds_at_the_saddle": "Mo–C 2.60 Å", "log10_prefactor": 11.5}, {"step": "Mo(CO)2* → Mo(CO)* + CO*", "rev-vdW-DF2": [0.11, 0.39, 9.4, 10.2, 10.7], "r²SCAN+rVV10": [0.08, 0.34, 9.9, 10.6, 11.0], "optB88-vdW": [0.12, 0.36, 9.8, 10.4, 10.9], "RPBE": [0.05, 0.28, 10.5, 11.1, 11.5], "bonds_at_the_saddle": "Mo–C 3.41 Å", "log10_prefactor": 13.6}, {"step": "Mo(CO)* → Mo* + CO*", "rev-vdW-DF2": [-0.26, 0.13, 11.1, 11.3, 11.5], "r²SCAN+rVV10": [-0.15, 0.2, 10.3, 10.7, 11.0], "optB88-vdW": [-0.23, 0.13, 11.1, 11.3, 11.5], "RPBE": [-0.24, 0.17, 10.7, 11.0, 11.2], "bonds_at_the_saddle": "Mo–C 2.43 Å", "log10_prefactor": 12.5}, {"step": "CO* → CO(g)", "times": "6", "rev-vdW-DF2": [2.03, 2.03, -5.0, -1.3, 1.3], "r²SCAN+rVV10": [2.18, 2.18, -6.6, -2.6, 0.1], "optB88-vdW": [1.92, 1.92, -3.8, -0.3, 2.1], "RPBE": [1.42, 1.42, 1.5, 4.0, 5.8], "log10_prefactor": 16.6}, {"step": "Mo* → Mo(s)", "reaction_energy_eV": {"rev-vdW-DF2": -0.21, "r²SCAN+rVV10": -0.24, "optB88-vdW": -0.19, "RPBE": -0.17}}]}]}, "competing_reactions": {"fastest_steps_of_each_reactant_and_ligand": {"Mo(CO)6*": [{"step": "Mo(CO)6* → Mo(CO)5* + CO*", "values": "as above"}, {"step": "Mo(CO)6* → Mo(CO)6(g)", "rev-vdW-DF2": [4.41, 4.41, -27.4, -19.1, -13.3], "r²SCAN+rVV10": [5.01, 5.01, -33.8, -24.4, -17.8], "optB88-vdW": [4.12, 4.12, -24.3, -16.6, -11.2], "RPBE": [1.82, 1.82, 0.2, 3.7, 6.1], "log10_prefactor": 19.7}], "HCOOH*": [{"step": "HCOOH* → HCO* + OH*", "rev-vdW-DF2": [-0.77, 0.11, 12.4, 12.5, 12.6], "r²SCAN+rVV10": [-0.86, 0.14, 12.1, 12.3, 12.4], "optB88-vdW": [-0.74, 0.08, 12.7, 12.8, 12.9], "RPBE": [-0.73, 0.08, 12.7, 12.8, 12.9], "bonds_at_the_saddle": "C–O 1.86 Å", "log10_prefactor": 13.5}, {"step": "HCOOH* → COOH* + H*", "rev-vdW-DF2": [-0.33, 0.38, 9.8, 10.3, 10.7], "r²SCAN+rVV10": [-0.42, 0.37, 9.9, 10.4, 10.7], "optB88-vdW": [-0.3, 0.45, 9.0, 9.7, 10.2], "RPBE": [-0.36, 0.4, 9.5, 10.1, 10.5], "bonds_at_the_saddle": "C–H 1.31 Å", "log10_prefactor": 13.6}, {"step": "HCOOH* → HCOO* + H*", "rev-vdW-DF2": [-1.06, 0.5, 9.0, 9.6, 10.1], "r²SCAN+rVV10": [-1.19, 0.52, 8.8, 9.5, 9.9], "optB88-vdW": [-1.1, 0.6, 7.9, 8.8, 9.4], "RPBE": [-1.08, 0.61, 7.8, 8.7, 9.3], "bonds_at_the_saddle": "O–H 1.30 Å", "log10_prefactor": 14.0}, {"step": "HCOOH* → HCOOH(g)", "rev-vdW-DF2": [1.72, 1.72, -1.0, 2.1, 4.3], "r²SCAN+rVV10": [1.97, 1.97, -3.7, -0.1, 2.4], "optB88-vdW": [1.77, 1.77, -1.5, 1.7, 3.9], "RPBE": [0.9, 0.9, 7.7, 9.3, 10.4], "log10_prefactor": 17.3}], "CO*": [{"step": "CO* → C* + O*", "rev-vdW-DF2": [-0.9, 0.64, 6.4, 7.5, 8.3], "r²SCAN+rVV10": [-0.99, 0.66, 6.3, 7.4, 8.2], "optB88-vdW": [-0.9, 0.64, 6.4, 7.5, 8.3], "RPBE": [-0.62, 0.81, 4.6, 6.0, 7.0], "bonds_at_the_saddle": "C–O 1.76 Å", "log10_prefactor": 13.2}, {"step": "CO* → CO(g)", "values": "as above"}]}, "the_precursor_alone": {"about": "One dose and purge of the precursor on the clean face at 400 °C, in rev-vdW-DF2's simulation.", "gases_given_off_less_taken_up_per_nm2": {"CO(g)": 3200, "Mo(CO)6(g)": -540, "CO2(g)": 0.78}, "left_on_each_nm2": {"O*": 4.8, "C2*": 2.8, "Mo*": 0.97}, "one_of_its_routes": "Mo(CO)6(g) → Mo(s) + 6 CO(g)", "steps": [{"step": "Mo(CO)6(g) → Mo(CO)6*", "values": "as above"}, {"step": "Mo(CO)6* → Mo(CO)5* + CO*", "values": "as above"}, {"step": "Mo(CO)5* → Mo(CO)4* + CO*", "values": "as above"}, {"step": "Mo(CO)4* → Mo(CO)3* + CO*", "values": "as above"}, {"step": "Mo(CO)3* → Mo(CO)2* + CO*", "values": "as above"}, {"step": "Mo(CO)2* → Mo(CO)* + CO*", "values": "as above"}, {"step": "Mo(CO)* → Mo* + CO*", "values": "as above"}, {"step": "CO* → CO(g)", "times": "6", "values": "as above"}, {"step": "Mo* → Mo(s)", "values": "as above"}]}, "by_thermodynamics": {"about": "Each reactant's most favourable overall reaction by itself or with the film, whatever its rate, among the calculated solids and this network's gases, by rev-vdW-DF2's free energy at 300 °C.", "Mo(CO)6": {"reaction": "14 Mo(s) + Mo(CO)6(g) → 6 Mo2C(s) + 3 MoO2(s)", "electronic energy, and free energy at 200, 300 and 400 °C with each gas at 1 bar, in eV": {"rev-vdW-DF2": [-12.88, -11.18, -10.78, -10.4], "r²SCAN+rVV10": [-13.41, -11.72, -11.31, -10.93], "optB88-vdW": [-13.02, -11.33, -10.93, -10.54], "RPBE": [-7.84, -6.15, -5.75, -5.36]}, "agreement": "The functionals agree on the sign at 300 °C, where they differ by up to 5.56 eV, or 57% of its mean size."}, "HCOOH": {"reaction": "3 Mo(s) + HCOOH(g) → Mo2C(s) + MoO2(s) + H2(g)", "electronic energy, and free energy at 200, 300 and 400 °C with each gas at 1 bar, in eV": {"rev-vdW-DF2": [-2.92, -2.76, -2.68, -2.61], "r²SCAN+rVV10": [-3.05, -2.89, -2.81, -2.74], "optB88-vdW": [-3.18, -3.03, -2.95, -2.87], "RPBE": [-1.71, -1.56, -1.48, -1.4]}, "agreement": "The functionals agree on the sign at 300 °C, where they differ by up to 1.47 eV, or 59% of its mean size."}}, "decomposition_in_the_gas": {"method": "Single points in Gaussian bases in our DFT code, on PBE0-D3(BJ) structures, for the single steps that a search with the learned potential OrbMol-v2 found likeliest. Saddles have transition-state theory's rates, and bonds that break without one a ceiling, from rejoining at every collision. The rates are for 10 Pa of the vapour in 100 Pa of N2, and are forward ones alone, so less is lost where the products rejoin. Surfaces, chains and routes of several steps aren't counted, and can be far faster. Against 5 measured rates of silanes' and aluminium alkyls' eliminations at high pressure, the rates were off by a mean factor of 18.1 in ωB97M-V, 19.8 in PBE0-D3(BJ) and 86.0 in r²SCAN-D4. As free-energy barriers, in ωB97M-V, 8 differences between them of over 0.2 eV (0.68 on average) were 29% off, and 100% had the right sign. So ωB97M-V missed our pass mark (tenfold, with differences under 50% off and 85% right in sign). No transition metal's rate was checked, nor the slowing at low pressure. These rates aren't in the simulation.", "Mo(CO)6": {"fastest_at_400_°C": "Mo(CO)6 → Mo(CO)5 + CO", "log10 of a ceiling on the calculated channels' forward rate per second at 200, 300 and 400 °C": {"ωB97M-V": [1.6, 4.4, 5.6], "PBE0-D3(BJ)": [0.0, 3.2, 5.1], "r²SCAN-D4": [0.0, 3.2, 5.1], "ωB97M(2)": [0.3, 3.5, 5.2], "CCSD(T)": [1.2, 4.1, 5.5]}}, "HCOOH": {"fastest_at_400_°C": "HCOOH → H2O + CO", "log10 of the calculated channels' forward rate per second at 200, 300 and 400 °C": {"ωB97M-V": [-18.4, -13.1, -9.4], "PBE0-D3(BJ)": [-18.0, -12.8, -9.1], "r²SCAN-D4": [-16.7, -11.7, -8.2], "ωB97M(2)": [-18.3, -13.0, -9.3], "CCSD(T)": [-18.4, -13.1, -9.3]}}}}, "simulated_growth": {"about": "Simulated every 25 °C. Growth is the metal's atoms a nm² in the last cycle, and counts from 0.15. It's unlimited, as in chemical vapour deposition, if it's over 30 or if a dose of the precursor by itself still deposits over a quarter as much after 200 to 1,900 s of it, on the shared steps, which lack any traps or routes that this cycle's add. That deposit may then still be changing, by tenfold or more. What one reactant deposits otherwise is named at about that share, and etching is a net loss of the metal. Such rates assume an endless supply of gas. Self-limited growth needn't be saturated, since the cycle may clear the residues that stop a reactant by itself. A window is where growth is self-limited, the metal's share of the deposit is within 9 at.% of the film's, the precursor doesn't go on depositing with its residues, and no foreign solid is named. One is named only if it's favoured at the end of every dose (in unlimited growth, of the precursor's), among the elements and the incomplete set of compounds, nearly all binary, that were calculated. The face also has to hold over one atom a nm² of each of its foreign elements, even if only in whole ligands, so a solid may be favoured within a window too. Of several, the one that gains most for each of its atoms is named, though another may be more stable. Where the cycles swing, and no solid passes that test in all of them, one that passes it in over half of them is named. Wherever growth passed those tests as self-limited, up to five cycles were also run with the precursor's dose 100 times as long, and likewise with that of any co-reactant with Al or Zn. The precursor's part of a deposit is its metal, and that co-reactant's is all the rest. Unless that part was then under 4.5 atoms a nm², or under 7.5 times the usual growth, whole runs followed with the dose 10 and 100 times as long, and one that swings gives its mean. A rise from one length to the next is steep if each usual dose's length adds over 0.15 atoms a nm², and over a quarter of the usual growth. Growth doesn't count as self-limited where that part passes 45 atoms a nm² (80 for the precursor on a metal, with a co-reactant of Si or B, or with one of Al or Zn where the precursor alone deposits under 0.15) with or after a steep rise, even if it then levels off. Where the hundredfold dose gave under 45, but over 13.5 and over 22.5 times the usual growth, a dose 1,000 times as long was run too, which counts only if its own rise is steep. All those runs start from the clean face, which a longer dose can poison sooner, so a rise can be missed. The amounts are given up to 400 °C, and not for the further runs. All four functionals put every checked deposition from a halide, a carbonyl or RuO4 too far uphill, by about half of its enthalpy's mean size, so a lack of growth, or etching, may be false even where they agree.", "doubt": "At 200 °C in RPBE the deposit rises in step with the precursor's dose, though the precursor alone deposits almost nothing. That run has only the shared steps, and may crowd the precursor's own O, N or Si differently, so either result may be false. The precursor's carbon has no sink in the model's main runs, so any that stays shuts the face, and limits the growth by assumption. A lack of deposition by the precursor alone, or a window's upper end, is therefore no sign that it's stable. In the other limit, if its carbon can also become graphite with no barrier, which may be too easy, the precursor alone first goes on depositing at 100 °C in rev-vdW-DF2. Only bare C atoms and chains become graphite, so any other fragments can jam the face, and delay that by over 100 K. In r²SCAN+rVV10 the equations couldn't be integrated at some temperatures up to 400 °C, which count as giving no growth. At 50 °C in rev-vdW-DF2 the cycles don't settle, but swing, and their mean is given. Such swings need the model's uniform layer, and may not be real. Near or below the simulated amounts of O*, DFT's layers rebuild the face or react, so their saturation is unsure, and a real face may go on reacting.", "rev-vdW-DF2": {"outcomes": {"50 °C": "no growth of Mo, with solid MoO2 favoured", "75 °C": "self-limited growth, with solid MoO2 favoured", "100 °C": "no growth of Mo, with solid MoO2 favoured; the precursor by itself deposits more if its residues can form Mo2C", "125 to 150 °C": "unlimited growth, with solid C favoured; the precursor by itself deposits more if its residues can form Mo2C", "175 to 650 °C": "unlimited growth, with solid MoC favoured; the precursor by itself deposits more if its residues can form Mo2C"}, "°C": [100, 150, 200, 250, 300, 350, 400], "Mo in a cycle": [0.14, 0.91, 96, 2200, 830, 390, 600], "Mo from the precursor alone, with no sink for its carbon": [0.16, 2.2, 3.1, 27, 50, 29, 18], "the same if its residues can form solids": [0.72, 13, 310, 3900, 35000, 130000, 110000], "Mo from the precursor alone, if its residues can form solids, and its carbon graphite, with no barrier": [0.73, 14, 320, 4600, 42000, 130000, 110000], "where_the_layer_swings_from_cycle_to_cycle_so_that_the_last_ones'_mean_is_given": "50 °C", "C left in broken ligands by its first dose": [3.2, 5.4, 5.5, 6.4, 6.5, 5.7, 5.6], "at_50_°C_where_the_cycles_give_no_growth": {"left_on_each_nm2": {"O*": 21, "H*": 6.6, "C2*": 4.2, "Mo(CO)3*": 0.81}}}, "r²SCAN+rVV10": {"outcomes": {"50 to 75 °C": "no growth of Mo, with solid MoC favoured", "100 to 150 °C": "no growth of Mo, with solid MoO2 favoured; the precursor by itself deposits more if its residues can form Mo2C", "175 to 200 °C": "unlimited growth, with solid C favoured; the precursor by itself deposits more if its residues can form Mo2C", "225 to 300 °C": "unlimited growth, with solid MoC favoured; the precursor by itself deposits more if its residues can form Mo2C", "325 to 350 °C": "unlimited growth, with solid C favoured; the precursor by itself deposits more if its residues can form Mo2C", "375 °C": "the equations couldn't be integrated", "400 to 425 °C": "unlimited growth, with solid C favoured; the precursor by itself deposits more if its residues can form Mo2C", "450 to 650 °C": "unlimited growth, with solid MoC favoured; the precursor by itself deposits more if its residues can form Mo2C"}, "°C": [100, 150, 200, 250, 300, 350, 400], "Mo in a cycle": [0.077, 0.14, 5.4, 650, 2700, 330, 190], "Mo from the precursor alone, with no sink for its carbon": [0.1, 0.5, 4.0, 0.75, 6.4, 14, 13], "the same if its residues can form solids": [0.15, 5.0, 82, 1300, 3300, 66000, 120000], "Mo from the precursor alone, if its residues can form solids, and its carbon graphite, with no barrier": [0.15, 5.6, 91, 1500, 16000, 120000, 120000], "still_changing_in_the_last_cycle": "150 °C", "earlier_cycles_that_did_grow_where_the_last_doesn't,_if_ten_or_more": {"150 °C": 73}, "C left in broken ligands by its first dose": [1.5, 5.5, 5.6, 6.8, 9.9, 11, 10], "at_150_°C_where_the_cycles_give_no_growth": {"left_on_each_nm2": {"O*": 13, "H*": 4.8, "C2*": 4.1, "CCO*": 1.8}, "most_limiting_step": "CO* → CO(g), in the dose and purge of HCOOH. Its barrier on the bare face is 2.18 eV. Made ten times faster both ways, it raises the growth a few cycles later from 0.14 to 0.75, the most of 19 tried that pile up no residue. Over the last 20 of 200 more cycles the mean growth is 0.77 with that haste, and 0.11 without."}}, "optB88-vdW": {"outcomes": {"50 °C": "no growth of Mo, with solid MoO2 favoured", "75 °C": "self-limited growth, with solid MoO2 favoured", "100 to 125 °C": "unlimited growth, with solid C favoured; the precursor by itself deposits more if its residues can form MoO2", "150 to 200 °C": "unlimited growth, with solid C favoured; the precursor by itself deposits more if its residues can form Mo2C", "225 to 300 °C": "unlimited growth, with solid MoC favoured; the precursor by itself deposits more if its residues can form Mo2C", "325 to 450 °C": "unlimited growth, with solid C favoured; the precursor by itself deposits more if its residues can form Mo2C", "475 to 600 °C": "unlimited growth, with solid MoC favoured; the precursor by itself deposits more if its residues can form Mo2C", "625 to 650 °C": "unlimited growth, with solid MoC favoured"}, "°C": [100, 150, 200, 250, 300, 350, 400], "Mo in a cycle": [0.29, 3.4, 120, 2400, 7100, 2000, 1300], "Mo from the precursor alone, with no sink for its carbon": [0.16, 1.1, 2.0, 41, 160, 100, 57], "the same if its residues can form solids": [0.42, 8.8, 190, 3000, 28000, 120000, 120000], "Mo from the precursor alone, if its residues can form solids, and its carbon graphite, with no barrier": [0.42, 8.8, 190, 3000, 28000, 120000, 120000], "still_changing_in_the_last_cycle": "125 °C", "C left in broken ligands by its first dose": [2.3, 5.3, 5.3, 5.4, 5.5, 5.3, 5.1], "at_50_°C_where_the_cycles_give_no_growth": {"left_on_each_nm2": {"O*": 23, "H*": 6.0, "C2*": 3.4, "Mo(CO)3*": 0.98}, "most_limiting_step": "Mo(CO)2* → Mo(CO)* + CO*, in the dose and purge of HCOOH. Its barrier on the bare face is 0.36 eV. Made ten times faster both ways, it raises the growth a few cycles later from 0.0012 to 0.089, the most of 2 tried that pile up no residue. Over the last 20 of 200 more cycles the mean growth is 0.083 with that haste, and 0.0012 without."}}, "RPBE": {"outcomes": {"50 °C": "no growth of Mo, with solid Mo2C favoured", "75 °C": "no growth of Mo, with solid Mo4O11 favoured", "100 to 150 °C": "self-limited growth, with solid Mo2C favoured", "175 to 225 °C": "growth, with solid Mo2C favoured; the deposit rises steeply with a longer dose of Mo(CO)6, to several layers", "250 to 650 °C": "unlimited growth, with solid Mo2C favoured"}, "°C": [100, 150, 200, 250, 300, 350, 400], "Mo in a cycle": [0.59, 0.34, 3.0, 37, 970, 5200, 5200], "Mo from the precursor alone, with no sink for its carbon": [0, 0.0063, 0.07, 0.17, 1.1, 5.0, 22], "the same if its residues can form solids": [0, 0.01, 0.11, 0.48, 0.17, 0.1, 0.28], "Mo from the precursor alone, if its residues can form solids, and its carbon graphite, with no barrier": [0, 0.011, 0.12, 0.31, 0.15, 0.098, 0.3], "atoms a nm² in a cycle with longer doses of Mo(CO)6": {"175 °C": {"times as long": [1, 10, 100, 1000], "Mo": [0.9, 2.6, 22, 250]}, "200 °C": {"times as long": [1, 10, 100], "Mo": [3.0, 20, 200]}, "225 °C": {"times as long": [1, 10, 100], "Mo": [12, 110, 1100]}}, "still_changing_in_the_last_cycle": "125 °C", "C left in broken ligands by its first dose": [0.63, 4.9, 4.9, 4.9, 4.9, 4.8, 4.8], "at_75_°C_where_the_cycles_give_no_growth": {"left_on_each_nm2": {"O*": 12, "H*": 3.8, "Mo(CO)3*": 2.9, "C2*": 0.21}, "most_limiting_step": "Mo(CO)3* → Mo(CO)2* + CO*, in the dose and purge of HCOOH. Its barrier on the bare face is 0.96 eV. Made ten times faster both ways, it raises the growth a few cycles later from 0.0022 to 0.5, the most of 16 tried that pile up no residue. Over the last 20 of 200 more cycles the mean growth is 0.5 with that haste, and 0.01 without."}}, "rev-vdW-DF2, if every adsorbate crowds every other": {"50 °C": "no growth of Mo, with solid C favoured", "75 °C": "no growth of Mo, with solid MoO2 favoured", "100 to 175 °C": "no growth of Mo, with solid C favoured; the precursor by itself deposits more if its residues can form Mo2C", "200 to 650 °C": "no growth of Mo, with solid MoO2 favoured; the precursor by itself deposits more if its residues can form Mo2C"}}, "one_simulated_cycle": {"about": "Cycle 100 of rev-vdW-DF2's simulation at 75 °C, on each nm². Only the largest amounts are given.", "doses": [{"dose": "Mo(CO)6", "gases_given_off_less_taken_up": {"CO(g)": 0.76, "CO2(g)": 0.74, "H2(g)": 0.39, "Mo(CO)6(g)": -0.25}, "left_after_its_purge": {"O*": 12, "C2*": 4.9, "H*": 4.5, "CCO*": 0.47, "CO2*": 0.47}}, {"dose": "HCOOH", "gases_given_off_less_taken_up": {"HCOOH(g)": -6500, "H2(g)": 6300, "CO2(g)": 6300, "CO(g)": 180, "H2O(g)": 180}, "left_after_its_purge": {"O*": 12, "H*": 5.2, "C2*": 4.9, "CCO*": 0.47, "CO2*": 0.47}}]}, "simulated_window_up_to_400_°C": {"rev-vdW-DF2": "none", "r²SCAN+rVV10": "none", "optB88-vdW": "none", "RPBE": "none", "agreement": "No functional has one.", "rev-vdW-DF2, if every adsorbate crowds every other": "none", "self-limited growth, without the window's other conditions": {"rev-vdW-DF2": "75 °C", "r²SCAN+rVV10": "none", "optB88-vdW": "75 °C", "RPBE": "100 to 150 °C"}}}